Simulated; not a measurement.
{"formula": "Li2BaMnV2O8", "space_group": "P-3", "property": "orbital make-up of the electronic states", "method": {"name": "r²SCAN+U (U = 1.7 eV on Mn and 1 eV on V), with Löwdin's projections of the states", "program": "our DFT code", "known_error": "In our tests on eleven compounds of Cr to Ni, VASP's U, which acts on other orbitals than our DFT code's, gave the d states 1 to 9 points more of the valence edge, in one made the lowest empty state another band's, and moved the d states' centre up by up to 0.4 eV and the anion's p down by up to 0.6 in the five where those were compared, while another choice of orbitals often changes a share by 10 to 60% of itself."}, "notes": ["Our DFT code projects the states on free atoms' orbitals, made orthogonal by Löwdin's method, and our own script averages over energy, so counts and shares are approximate.", "A shell's centre is the mean energy of the middle 80% of its filled states, over all its element's atoms, and its marks are the means around their 10% and 90% points. Its count includes its share of the bonds, so a formally empty shell has one too.", "What a shell has below the lowest energy that is counted, as in the 2s bands of N, O and F, is left out, so its count can be short.", "Energies are from the valence-band top, and states are counted down to −12 eV, or −17 for Ba 5p. A shell may have gaps between its marks, so its centre is a mean and needn't be a level. Weight in a distant band can pull a mark far out, and the centre too.", "The U lowers the filled states of the shell that it acts on and raises the empty ones, so these figures depend on its size.", "The shares of the highest filled and the lowest empty state are means over any states that are degenerate with them. Those within 0.3 eV can differ, since a flatter band nearby can outweigh that state.", "The rest of the states lies in shells that aren't named, such as most elements' outer s, or in no orbital, as between the atoms. Most metals' empty p shells aren't projected on, so their neighbours' counts and shares take in part of that weight.", "The empty d shell of Ba is projected on for the shares, and not for the counts.", "The d shell of Ba is wide enough to take in part of the neighbours' states, so its weight in the filled states can be too high.", "These states are calculated without spin–orbit coupling, which would split Ba 5p.", "The remaining notes are on the crystal's structure and ground state.", "In our tests on oxides of divalent Mn or Ni, the gap in r²SCAN with a U was mostly too narrow, by up to 1.8 eV.", "r²SCAN+U can choose the wrong magnetic order, or give one to a crystal that really has none."], "caution": "The crystal's structure or ground state is in some doubt; see the notes after the results.", "values": {"filled_shells": {"Ba 5p": {"electrons_per_atom": 5.9, "centre_eV": -11.52, "lower_mark_eV": -11.6, "upper_mark_eV": -10.8}, "Mn 3d": {"electrons_per_atom": 5.1, "centre_eV": -2.13, "lower_mark_eV": -4.8, "upper_mark_eV": -0.1}, "V 3d": {"electrons_per_atom": 3.0, "centre_eV": -4.24, "lower_mark_eV": -5.1, "upper_mark_eV": -2.8}, "O 2p": {"electrons_per_atom": 5.0, "centre_eV": -3.29, "lower_mark_eV": -4.9, "upper_mark_eV": -1.8}}, "shares_within_0.3_eV_of_the_valence_band_top_percent": {"Mn 3d": 53, "O 2p": 34, "V 3d": 8, "the rest": 5}, "shares_within_0.3_eV_of_the_conduction_band_bottom_percent": {"V 3d": 69, "O 2p": 24, "Mn 3d": 2, "Ba 5d": 1, "the rest": 4}, "shares_of_the_highest_filled_state_percent": {"Mn 3d": 53, "O 2p": 37, "V 3d": 5, "the rest": 5}, "shares_of_the_lowest_empty_state_percent": {"V 3d": 70, "O 2p": 21, "Mn 3d": 4, "the rest": 5}}, "structure": {"cell": {"a": 5.264, "c": 7.277}, "sites": [["Li", "2d", "1/3", "2/3", 0.261], ["Ba", "1a", 0, 0, 0], ["Mn", "1b", 0, 0, 0.5], ["V", "2d", "1/3", "2/3", 0.7528], ["O", "2d", "1/3", "2/3", 0.9855], ["O", "6g", 0.0353, 0.3397, 0.6847]], "relaxed_in": "r²SCAN+U (U = 1.7 eV on Mn and 1 eV on V)", "starting_structure": "a measured one from the Crystallography Open Database"}, "ground_state": {"method": "r²SCAN+U", "program": "our DFT code", "energy_above_hull_meV_per_atom": 0, "magnetic_order": "antiferromagnetic", "kind_of_order_is_decided_in_this_method": false}, "notes_on_the_results": {"notes": ["The highest energy at which Ba 5p holds most of the states is −11.42 eV, and the next band begins 5.95 eV above that.", "The remaining notes are on the crystal's structure and ground state.", "The magnetic order is undecided, since the lowest states are too close to rank with confidence.", "The gap depends on the order: in r²SCAN+U and on the same k-points, another state, with a net moment of 5.0 μB per formula unit, has a gap that is 0.14 eV narrower."]}, "run_times": {"this_property": ["Our DFT code, r²SCAN+U single point with density of states, 2 runs (28 atoms, 96 k-points, 588-point k-mesh for the density of states, spin-polarised): 1.9 to 2.0 min each on 16 vCPUs (AMD EPYC).", "Of these, the runs added for the analysis of the shells (methods run: r²SCAN+U) used 31 vCPU-minutes.", "Of these, the runs added for the analysis of the band edges (methods run: r²SCAN+U) used 33 vCPU-minutes.", "A calculation may also rest on runs that weren't added for it."]}}